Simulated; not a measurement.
{"formula": "LaNiIn3", "space_group": "Pnma", "property": "relaxed structure and formation energy", "method": {"name": "r²SCAN", "program": "dft", "known_error": "On alloys and other crystals with few anions or none in our tests, it missed measured formation enthalpies by 0.05 eV per atom and volumes by 1.5% on average. Its competing phases and elements may have used any of our builds. Put on one zero, their energies agreed within 0.13 meV per atom in nine of ten, but about one magnetic run in fifty ended in another state."}, "notes": ["A learned potential took the relaxation's first steps, and DFT finished it. No distortion of lower symmetry was looked for, except any that an order of spins or orbitals brings, so the crystal may be unstable against one.", "The hull is built from a list of measured and predicted phases of these elements, in the same method. Most of those were relaxed by a learned potential and then loosely by DFT, which in a few left the potential's cell as it was.", "In our tests the cohesive energies of 22 transition metals missed by 0.4 eV per atom on average, and a compound carries its elements' errors in proportion.", "The states at the Fermi level are averaged over about 0.1 eV.", "A label such as In1 counts that element's sites, in the structure's order.", "The formation energy is relative to double hcp La, ferromagnetic fcc Ni and tetragonal In.", "Our list of phases has no other structure of this formula, so none was compared."], "structure": {"cell": {"a": 8.933, "b": 4.458, "c": 11.536}, "sites": [["La", "4c", 0.1881, 0.25, 0.0073], ["Ni", "4c", 0.0996, 0.25, 0.3544], ["In", "4c", 0.0581, 0.25, 0.5815], ["In", "4c", 0.3641, 0.25, 0.7169], ["In", "4c", 0.3791, 0.25, 0.2915]], "relaxed_in": "r²SCAN", "before_relaxation": {"source": "a calculated one from the Alexandria database", "space_group": "Pnma", "cell": {"a": 9.013, "b": 4.466, "c": 11.661}, "sites": [["La", "4c", 0.1876, 0.25, 0.0052], ["Ni", "4c", 0.1014, 0.25, 0.3554], ["In", "4c", 0.0594, 0.25, 0.5818], ["In", "4c", 0.3633, 0.25, 0.7151], ["In", "4c", 0.3816, 0.25, 0.2928]]}}, "values": {"formation_energy_eV_per_atom": -0.503, "energy_above_hull_meV_per_atom": 10, "cohesive_energy_eV_per_atom": 3.66, "band_gap_eV": 0.0, "states_at_fermi_level_per_eV_per_atom": 0.45, "unenhanced_sommerfeld_coefficient_mJ_per_K2_per_mol_of_atoms": 1.06, "density_g_per_cm3": 7.84, "volume_Å3_per_atom": 22.97, "magnetic_order": "none", "dimensions_of_bonding": 3, "is_polar": false, "nearest_neighbours_Å": {"Ni–In": 2.59, "La–In": 3.29}, "neighbours": {"La": "11 In at 3.29 to 3.88 Å, 2 Ni at 3.42 Å and 2 La at 4.04 Å [2 more Ni at 4.01 to 4.08 Å]", "Ni": "7 In at 2.59 to 2.76 Å and 2 La at 3.42 Å", "In1": "3 Ni (1 at 2.65 and 2 at 2.74 Å), 6 In at 2.90 to 3.34 Å and 3 La (2 at 3.29 and 1 at 3.46 Å) [distorted cuboctahedron]", "In2": "2 Ni at 2.76 Å, 6 In at 2.90 to 3.23 Å and 4 La (2 at 3.32, 1 at 3.70 and 1 at 3.88 Å)", "In3": "2 Ni at 2.59 and 2.60 Å (156° apart), 6 In (2 at 3.20, 2 at 3.23 and 2 at 3.34 Å) and 4 La (2 at 3.40, 1 at 3.61 and 1 at 3.70 Å) [distorted cuboctahedron]"}, "lowest_mixture_of_other_formulas": [{"formula": "LaNiIn4", "space_group": "Cmcm", "share_of_atoms": 0.545, "formation_energy_eV_per_atom": -0.494, "structure_is_from": "the Materials Project"}, {"formula": "La5Ni6In11", "space_group": "Cmmm", "share_of_atoms": 0.4, "formation_energy_eV_per_atom": -0.516, "structure_is_from": "the Materials Project"}, {"formula": "LaIn2", "space_group": "Imma", "share_of_atoms": 0.054, "formation_energy_eV_per_atom": -0.67, "structure_is_from": "the Materials Project"}], "energy_above_that_mixture_meV_per_atom": 10}, "notes_on_the_results": {"notes": ["The relaxed crystal is itself among the listed phases, one from Alexandria.", "No lower state came from starting with parallel or opposed spins."]}, "run_times": {"relaxation_and_ground_state": ["The learned potential PET-OMat, first guess at the structure, which DFT may not use (20 atoms): 10 s on 4 vCPUs (AMD EPYC).", "r²SCAN single point, 2 runs (20 atoms): 22 s (72 k-points, light settings) and 43 s (24 k-points, spin-polarised) on 4 vCPUs.", "r²SCAN single point, 9 runs: from 12 s to 28 s (both of those: 20 atoms, 72 k-points, spin-polarised, light settings) on 16 vCPUs, summing to 3.2 min.", "r²SCAN relaxation (20 atoms, 108 k-points, 5 steps): 22 s on 16 vCPUs (AMD EPYC).", "r²SCAN single point with band energies (20 atoms, 120 k-points, bands at 117 k-points): 26 s on 16 vCPUs (AMD EPYC).", "Together these used 68 vCPU-minutes."]}}